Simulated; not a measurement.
{"formula": "K3NaFeCl6", "space_group": "C2/c", "property": "band gap and magnetic moments under pressure", "method": {"name": "r²SCAN+U+rVV10 (U = 2.5 eV on Fe), from cells of slightly less and more volume with the shape and atoms relaxed, at 0 K", "program": "dft", "known_error": "In our tests of r²SCAN on nine mostly stiff crystals without moments, the gap's dE/d ln V was on average 1.0 eV from the measured one and its dE/dP 7 meV per GPa, though a soft crystal's error per GPa can be many times that, and those tests say nothing of a magnet's slopes."}, "notes": ["The remaining notes are on the crystal's structure and ground state.", "The crystal's structure is within 0.1 Å of space group R-3c.", "In our tests on five chlorides and bromides, the gap in r²SCAN with a U was up to 1.5 eV too narrow.", "r²SCAN+U+rVV10 can choose the wrong magnetic order, or give one to a crystal that really has none.", "With a U, an order of the d orbitals can distort a crystal far more than it really does."], "caution": "Some of these results are doubtful; see the notes after them.", "structure": {"cell": {"a": 11.337, "b": 11.904, "c": 8.281, "beta": 93.09}, "sites": [["K", "4e", 0, 0.1283, 0.25], ["K", "8f", 0.1914, 0.4383, 0.3727], ["Na", "4e", 0, 0.7489, 0.25], ["Fe", "4c", 0.25, 0.25, 0], ["Cl", "8f", 0.0661, 0.3555, 0.0464], ["Cl", "8f", 0.1263, 0.083, 0.9188], ["Cl", "8f", 0.2314, 0.314, 0.7084]], "relaxed_in": "r²SCAN+U+rVV10 (U = 2.5 eV on Fe)", "starting_structure": "a measured one from the Crystallography Open Database"}, "values": {"gap_slope_with_pressure_meV_per_GPa": -18.3, "gap_slope_with_log_volume_eV": 0.44, "least_direct_gap_slope_with_log_volume_eV": 0.38, "log_moment_slope_with_log_volume": 0.0, "hydrostatic_bulk_modulus_GPa": 24.0}, "ground_state": {"method": "r²SCAN+U+rVV10", "program": "dft", "energy_above_hull_meV_per_atom": 0, "band_gap_eV": 3.26, "magnetic_order": "antiferromagnetic", "kind_of_order_is_decided_in_this_method": false}, "notes_on_the_results": {"notes": ["With 2% less and more volume (steps of 0.02 in ln V), and the shape and atoms relaxed, in the same magnetic order, the pressure changes by +0.50 and −0.46 GPa, which is a bulk modulus of 24.0 GPa. Each 1% of volume changes a by 0.31%, b by 0.35% and c by 0.34%, and the angles too.", "The r²SCAN+U+rVV10 gap changes by −9 meV when squeezed and by +9 meV when stretched, so dE/d ln V is 0.44 eV and dE/dP is −18.3 meV per GPa.", "The least direct gap changes by −8 meV when squeezed and by +7 meV when stretched, so its dE/d ln V is 0.38 eV and its dE/dP is −15.9 meV per GPa.", "The integral of the spin density's size, which is 0.37 μB per atom, changes by 0.00% when squeezed and by 0.00% when stretched, so d ln m/d ln V is 0.00.", "In this method a strain lowers the structure's energy, so it is mechanically unstable, and these results are for it with its symmetry kept.", "A slope of under 1 eV in the volume is within the method's error, so even its sign is unsure.", "The remaining notes are on the crystal's structure and ground state.", "The crystal's relaxation began in space group R-3c with 22 atoms in the primitive cell, and didn't keep that symmetry.", "The magnetic order is undecided, since the lowest states are too close to rank with confidence.", "The gap depends on the order: in r²SCAN+U+rVV10 and on the same k-points, another state, with a net moment of 4.0 μB per formula unit, has a gap that is 0.09 eV narrower."]}, "run_times": {"this_property": ["r²SCAN+U+rVV10 relaxation in a fixed cell, 9 runs (22 atoms, 96 k-points, spin-polarised): from 95 s (1 step) to 7.1 min (7 steps) on 16 vCPUs (AMD EPYC), summing to 26 min.", "r²SCAN+U+rVV10 single point with band energies, 3 runs (22 atoms, 96 k-points, spin-polarised): from 88 s to 1.7 min (both of those: bands at 57 k-points) on 16 vCPUs (AMD EPYC), summing to 4.8 min.", "Together these used 8.4 vCPU-hours."]}}